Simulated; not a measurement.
{"formula": "Ba6CuAu", "space_group": "P-31c", "property": "orbital make-up of the electronic states", "method": {"name": "r²SCAN, with Löwdin's projections of the states", "program": "our DFT code", "known_error": "In our tests on 61 crystals, our DFT code and VASP agreed within 0.05 eV on a centre and 1 point on a share nine times in ten, but another choice of orbitals often changes a share by 10 to 60% of itself, and typically moves a centre by 0.1 eV, or by 0.3 for an early metal's d and 0.7 for a metal's p."}, "notes": ["Our DFT code projects the states on free atoms' orbitals, made orthogonal by Löwdin's method, and our own script averages over energy, so counts and shares are approximate.", "The values leave out spin–orbit coupling.", "The remaining notes are on the crystal's structure and ground state.", "r²SCAN can give a metal moments that are too large, or that the real one lacks, and can choose the wrong order."], "caution": "Some of these results are doubtful; see the notes after them.", "structure": {"cell": {"a": 8.056, "c": 15.16}, "sites": [["Ba", "12i", 0.005, 0.3335, 0.1233], ["Cu", "2b", 0, 0, 0], ["Au", "2c", "1/3", "2/3", 0.25]], "relaxed_in": "r²SCAN", "starting_structure": "a calculated one from the Alexandria database"}, "values": {"filled_shells": null, "shares_at_the_fermi_level_percent": null}, "ground_state": {"method": "r²SCAN", "program": "our DFT code", "energy_above_hull_meV_per_atom": 17, "magnetic_order": "ferromagnetic"}, "notes_on_the_results": {"notes": ["A run for this analysis departs from the ground state's: a moment differs by 0.24 μB. So one of the two isn't converged, or they are in different states. For that reason its figures, which follow, don't count as the crystal's values. Filled states per atom, of the shells that this analysis covers, with their centre, and in brackets their mean energies around the 10% and the 90% mark: Ba 5p, 6.0 electrons at −14.71 eV (−14.86 to −14.59); Cu 3d, 9.9 electrons at −3.01 eV (−3.03 to −2.98); Au 5d, 9.8 electrons at −4.88 eV (−4.92 to −4.84). Energies are from the Fermi level, and states are counted down to −12 eV, or −17 for Ba 5p. A shell may have gaps between its marks, and a little weight in a distant band can pull either one far out.", "A run for this analysis departs from the ground state's: a moment differs by 0.24 μB. So one of the two isn't converged, or they are in different states. For that reason its figures, which follow, don't count as the crystal's values. States at the Fermi level, per eV and per atom of each element: Ba 5d 0.745, Cu 3d 0.032 and Au 5d 0.019. So the states there are 77% Ba 5d, 1% Cu 3d and 22% in other orbitals. The d shell of Ba is wide enough to take in part of its neighbours' states, so its share can be too high. All the states, of both spins, per eV and atom: 0.724 at the Fermi level. Below it they average 0.718 over 0.3 eV and 0.763 over 1.5 eV, and above it 1.031 and 1.725. Within 1.5 eV of the Fermi level, and averaged over about 0.1 eV, that density is highest (2.58) at +0.55 eV, and stays above half of that from +0.23 to +1.23 eV. It is lowest (0.51) at −1.30 eV."]}, "run_times": {"this_property": ["Our DFT code, r²SCAN single point with density of states, 4 runs (16 atoms, 500-point k-mesh for the density of states, spin-polarised): from 8.2 min (75 k-points) to 16 min (256 k-points) on 16 vCPUs (AMD EPYC), summing to 48 min.", "Of these, the runs added for the analysis of the shells (methods run: r²SCAN) used 6.4 vCPU-hours.", "Of these, the runs added for the analysis of the Fermi level (methods run: r²SCAN) used 6.4 vCPU-hours.", "A calculation may also rest on runs that weren't added for it."]}}